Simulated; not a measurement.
{"formula": "NbS4", "space_group": "C2/c", "property": "point defect", "of": {"defect": "As on S's site", "site": ["S", "8f", 0.2474, 0.4407, 0.5558]}, "method": {"name": "DD-RSH-CAM supercell at one k-point, with the atoms held where r²SCAN+rVV10 left them after a search in PBEsol, and corrected for its size", "program": "VASP 6.6.1, with our DFT code for the band gap and the permittivities, and pydefect 0.10.1 for the correction", "known_error": "Four deep acceptors' levels were 0.4 to 1.2 eV deeper than measured."}, "notes": ["VASP then ran DD-RSH-CAM on three of the defect's structures and on the perfect cell, with the atoms held. Those are the states that were stable in r²SCAN or might become so, and the hybrid hasn't tested any other charge. The valence-band top is the perfect cell's highest level, moved by r²SCAN's step from its k-point to the true top, and the gap of 1.9 eV is DD-RSH-CAM's by our DFT code. DD-RSH-CAM's share of exact exchange falls from 100% at short range to 14% at long range, which is the inverse of the crystal's electronic permittivity, and is half way between at 0.4 Å. Where a band edge is made of d levels whose shell isn't full, DD-RSH-CAM's gap can be far too wide: by 1 to 3 eV in the monoxides from MnO to NiO (Liu et al., 2020, J. Phys.: Condens. Matter 32, 015502). In our tests it is 0.7 eV too wide in TiO₂, whose shell is empty, and in LiCoO₂, whose cobalt has no moment, it is 6.5 eV where HSE06 gives 4.2.", "Only the nearest neighbours are listed, so longer bonds may be left out."], "caution": "The crystal's structure or ground state is in some doubt; see the notes after the results.", "structure": {"cell": {"a": 13.261, "b": 10.491, "c": 7.012, "beta": 112.78}, "sites": [["Nb", "8f", 0.133, 0.2516, 0.3828], ["S", "8f", 0.0114, 0.1539, 0.019], ["S", "8f", 0.03, 0.3488, 0.0361], ["S", "8f", 0.2265, 0.3099, 0.7564], ["S", "8f", 0.2474, 0.4407, 0.5558]], "relaxed_in": "r²SCAN+rVV10", "starting_structure": "a guess, made by putting other elements into another crystal's structure, and relaxing or resizing it with learned potentials"}, "values": {"host_band_gap_eV": 1.86, "stable_charges": [0, -1], "transition_levels": [{"charges": "0/-1", "above_valence_band_eV": 0.93, "below_conduction_band_eV": 0.93}]}, "ground_state": {"method": "r²SCAN+rVV10", "program": "our DFT code", "energy_above_hull_meV_per_atom": 16, "magnetic_order": "none"}, "notes_on_the_results": {"notes": ["Charges from +1 to −1 were calculated, in a supercell of 60 atoms whose images lie 10.5 Å apart. There, at one mean-value k-point, away from Γ, VASP relaxed ten defect structures with PBEsol, and then, with r²SCAN+rVV10, the best at each charge that the defect held. A relaxation stops, often at its first step in the second functional, once it is predicted to gain under 4 meV more in the first or 8 meV in the second, and that gain is counted. One that runs out of steps may have up to 50 meV left. The size correction (after Kumagai and Oba) uses a static permittivity of 5.1 to 11.8 by axis. Of three sites it is on the one that is lowest at a charge of −1, by 0.12 and 0.16 eV in PBEsol. Its other charges were started only there, and on another site its levels may differ. Of the four sites that S has, only three were calculated.", "As the Fermi level rises through the gap, the defect's charge goes from 0 to −1. (0/−1) lies 0.93 eV above the valence-band top and 0.93 eV below the conduction-band bottom. No positive state was found to be stable in the gap (though the crossing (+1/0) lies only 0.02 eV inside the valence band).", "Counting from the valence-band top, the study from r²SCAN+rVV10's energies, in HSE06's gap of 1.6 eV, has (0/−1) at 0.74 eV. That puts (0/−1) 0.87 eV below HSE06's conduction-band bottom.", "At a charge of −1, it has 1 S at 2.25 Å and 2 Nb at 2.62 Å, where S had 1 S at 2.06 Å and 2 Nb at 2.50 Å. At a charge of 0, with one unpaired electron and 72% of the atoms' spin on two Nb, it has 1 S at 2.25 Å and 2 Nb at 2.63 Å, where S had 1 S at 2.06 Å and 2 Nb at 2.50 Å.", "The remaining notes are on the crystal's structure and ground state.", "Learned potentials relaxed some other structures of this formula and put them higher, and DFT didn't calculate them, so one may still be lower.", "At its size, the gap in r²SCAN+rVV10 is typically 20 to 40% too narrow, by our tests, and can be under half the real one."]}, "run_times": {"this_property": ["Our DFT code, r²SCAN DFPT permittivity and Born charges with their ground state (20 atoms, 60 k-points, further k-points of its own for the field's response): 86 s on 16 vCPUs (AMD EPYC).", "Our DFT code, RPA@r²SCAN dielectric matrix at one q-point with its ground state (20 atoms, 2 k-points, 1,876 empty bands, 150 eV screening cutoff): 57 s on 16 vCPUs (AMD EPYC).", "Our DFT code, DD-RSH-CAM single point (20 atoms, 36 k-points): 2.2 min on 32 vCPUs (AMD EPYC).", "Our DFT code, DD-RSH-CAM's screened stand-in single point with band energies (20 atoms, 36 k-points, bands at 5 k-points): 3.0 min on 32 vCPUs (AMD EPYC).", "Our DFT code, r²SCAN single point (20 atoms, 24 k-points): 9 s on 4 vCPUs (AMD EPYC).", "Our DFT code, r²SCAN single point (20 atoms, 96 k-points): 10 s on 16 vCPUs (AMD EPYC).", "Our DFT code, r²SCAN single point with band energies, 2 runs (20 atoms, 24 k-points): 12 s (bands at 68 k-points) and 13 s (bands at 54 k-points) on 16 vCPUs (AMD EPYC).", "Our DFT code, r²SCAN single point with band energies, 2 runs (20 atoms): 16 s (24 k-points, bands at 15 k-points) and 16 s (45 k-points, bands at 4 k-points) on 4 vCPUs (AMD EPYC).", "Our DFT code, HSE06 single point with band energies (20 atoms, 36 k-points, bands at 5 k-points): 2.7 min on 32 vCPUs (AMD EPYC).", "Our DFT code, r²SCAN DFPT Γ-point phonons, permittivity and Born charges with their ground state (20 atoms, 60 k-points, further k-points of its own for the field's response): 2.2 min on 16 vCPUs (AMD EPYC).", "pydefect, finite-size charge corrections, 12 runs: 2 to 4 s each on 4 vCPUs, summing to 31 s.", "Its runs, timed or not, include those on the perfect crystal, and the semilocal search for the defect's structures."]}}